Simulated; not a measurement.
{"formula": "GeSe", "space_group": "Pnma", "property": "a dopant's or impurity's charge states, levels and formation energy", "of": {"defect": "Gd on Ge's site"}, "series": ["Guests on Ge's site in GeSe (Pnma)", "Gd on Ge's site in different crystals"], "results": {"r²SCAN+rVV10": {"method": {"name": "r²SCAN+rVV10 supercell at one k-point, searched from several starting structures in PBEsol, corrected for its size, and set against HSE06's band edges, with the energies of the states that are stable or nearly so from a larger supercell of 96 atoms at four k-points, with the 4f electrons of Gd held in the core, as many as Gd³⁺ has", "program": "VASP 6.6.1 for the supercells and the alignment of the band edges, and our DFT code for the host's permittivities, gap in HSE06 and competing phases, with our own scripts for the search, the relaxations and the size correction", "known_error": "As it's run here, 16 levels of single donors were 0.12 eV from measured ones on average, or 39% of their mean depth. It gave no value for 4 more, which may be the harder ones. The tests of the method as it's run here weren't blind: the calculation, and our rules for which values count, were refined after results on those cases had been seen, though nothing was fitted to them. With earlier builds and no larger supercell, a blind test missed our pass mark on 20 donors, whose depths were 0.15 eV from measured ones on average (75% of the mean depth). Any level at which the 4f shell of Gd gains or loses an electron is missing, and so is any charge that needs one. Formation energies were checked only for 8 interstitial 3d metals in Si, and were 0.43 eV (16%) from measured ones on average, and mostly too low.", "formation_energies": "They are VASP's, all raised by 0.03 eV, which is our DFT code's difference from it on single points at a charge of +1, each with its own elements. That is because VASP's PAW files here are lighter."}, "values": {"host_band_gap_in_HSE06_eV": 1.36, "stable_charges": [1, 0], "further_charges_may_be_stable": true, "transition_levels": [{"charges": "+1/0", "rests_on": "a hydrogen-like model with r²SCAN's band mass", "above_valence_band_eV": 1.35, "below_conduction_band_eV": 0.01, "kind": "shallow donor"}], "formation_energy_with_fermi_level_at_valence_band_top_eV": {"+1": -4.48, "0": -3.14}, "formation_energy_with_fermi_level_in_mid_gap_eV": -3.81, "growth_for_these_energies": {"chemical_potentials_from_elements_at_0_K_eV": {"Gd": 0.0, "Ge": 0.0}}}, "bader_charges": {"method": "Bader's partition of r²SCAN+rVV10's density in our DFT code, on VASP's structures and spins, in units of e. They are usually much smaller than formal charges.", "by_the_cell's_charge": {"+1": {"guest": 1.82, "atom_that_it_replaces": 0.69, "nearest_neighbours": [{"element": "Ge", "count": 2, "mean_charge": 0.57, "in_the_perfect_crystal": 0.69}, {"element": "Se", "count": 7, "mean_charge": -0.77, "in_the_perfect_crystal": -0.69}]}}}, "second_code": {"method": "Our DFT code repeated the stable states in r²SCAN+rVV10 as single points on VASP's structures and spins, with its own PAW files and its own energies of the elements. It then searched each for a lower electronic state, with the spin free and the atoms held. The structures, the band edges, any change in a larger supercell and any hydrogen-like estimate are taken from the first calculation, so those aren't checked.", "formation_energy_from_the_elements_in_mid_gap": {"VASP_eV": -3.83, "dft_eV": -3.81, "difference_as_percent": 0.7}, "search_by_charge": {"+1": "It found no state more than 0.05 eV lower."}}}, "HSE06": {"method": {"name": "HSE06 supercell at one k-point, with the atoms relaxed from where r²SCAN+rVV10 left them after a search in PBEsol, and corrected for its size, with r²SCAN+rVV10's changes of energy in a larger supercell of 96 atoms at four k-points, with the 4f electrons of Gd held in the core, as many as Gd³⁺ has", "program": "Our DFT code, after the semilocal runs in VASP 6.6.1, with our own scripts for the search, the relaxations and the size correction", "known_error": "As it's run here, 19 levels of single donors were 0.10 eV from measured ones on average, or 32% of their mean depth. It gave no value for 1 more, which may be the harder ones. The tests of the method as it's run here weren't blind: the calculation, and our rules for which values count, were refined after results on those cases had been seen, though nothing was fitted to them. With an earlier build of VASP, no larger supercell and the atoms held, a blind test missed our pass mark on 20 donors, whose depths were 0.13 eV from measured ones on average (59% of the mean depth). Any level at which the 4f shell of Gd gains or loses an electron is missing, and so is any charge that needs one."}, "values": {"host_band_gap_eV": 1.37, "stable_charges": [1, 0], "further_charges_may_be_stable": true, "transition_levels": [{"charges": "+1/0", "rests_on": "a hydrogen-like model with r²SCAN's band mass", "above_valence_band_eV": 1.36, "below_conduction_band_eV": 0.01, "kind": "shallow donor"}]}}, "DD-RSH-CAM": {"method": {"name": "DD-RSH-CAM supercell at one k-point, with the atoms relaxed from where r²SCAN+rVV10 left them after a search in PBEsol, and corrected for its size, with r²SCAN+rVV10's changes of energy in a larger supercell of 96 atoms at four k-points, with the 4f electrons of Gd held in the core, as many as Gd³⁺ has", "program": "Our DFT code, after the semilocal runs in VASP 6.6.1, with our own scripts for the search, the relaxations and the size correction", "known_error": "As it's run here, 20 levels of single donors were 0.15 eV from measured ones on average, or 50% of their mean depth, and mostly too deep. The tests of the method as it's run here weren't blind: the calculation, and our rules for which values count, were refined after results on those cases had been seen, though nothing was fitted to them. With an earlier build of VASP, no larger supercell and the atoms held, a blind test missed our pass mark on 17 donors, whose depths were 0.19 eV from measured ones on average (79% of the mean depth). Any level at which the 4f shell of Gd gains or loses an electron is missing, and so is any charge that needs one."}, "values": {"host_band_gap_eV": 1.31, "stable_charges": [1, 0], "further_charges_may_be_stable": true, "transition_levels": [{"charges": "+1/0", "rests_on": "a hydrogen-like model with r²SCAN's band mass", "above_valence_band_eV": 1.3, "below_conduction_band_eV": 0.01, "kind": "shallow donor"}]}}}, "formation_energy_from_the_elements_in_mid_gap": {"about": "The guest comes from its element at 0 K, and any atom that it replaces returns to its own, so no compound limits their chemical potentials. The Fermi level is in the middle of HSE06's gap, and each method has its own lowest charge there. The elements have r²SCAN's structures and magnetic orders in each method, but for weak moments and moves worth under 0.05 eV, and any change that r²SCAN found in a larger supercell is added in each. Unless it's noted otherwise, the r²SCAN and rev-vdW-DF2 values are VASP's, shifted by our DFT code's difference from it on single points in r²SCAN. The HSE06 value comes from the same code and supercells as its levels, with no dispersion forces. The rev-vdW-DF2 value comes from single points in VASP on r²SCAN's structures and spins, at each charge within 0.5 eV of the lowest in r²SCAN. HSE06's and rev-vdW-DF2's formation energies haven't been checked against measurements. The 4f electrons of Gd are held in the core, in the metal too, which may move all these values alike by some tenths of an eV.", "r²SCAN+rVV10": {"program": "VASP, shifted towards our DFT code", "charge": 1, "energy_eV": -3.81}, "HSE06": {"program": "our DFT code", "charge": 1, "energy_eV": -3.77, "by_charge_with_fermi_level_at_valence_band_top_eV": {"+1": -4.45}}, "rev-vdW-DF2": {"program": "VASP, shifted towards our DFT code", "charge": 1, "energy_eV": -3.21}, "agreement": {"on_the_sign": "they agree", "spread_eV": 0.6, "spread_as_percent_of_the_mean_size": 17}}, "explaining_quantities": {"about": "These are for the first supercell, and the charges that came out stable, except those whose energy is only an estimate. Each functional relaxes from the last one's structure, and stops once it's predicted to gain under 8 meV more (16 in r²SCAN, after its first step), so distances may be a few hundredths of an Å off its own minimum, or still the last one's. One k-point can split bonds that should be equal, by as much as 6% for a soft centre in a narrow gap, and so a splitting of that size doesn't show a real distortion. A guest's move off its site may be false too. Orbitals are Kohn–Sham ones at the supercell's one k-point, which misses the band edges, and count from that functional's own valence-band top with no correction for the cell's charge, so they aren't transition levels. The nearest atoms needn't all be bonded.", "host_band_edges_on_r²SCAN+rVV10's_structure_with_the_mean_potentials_aligned": {"r²SCAN+rVV10": {"valence_band_top_eV": 0.0, "conduction_band_bottom_eV": 1.02}, "HSE06": {"valence_band_top_eV": -0.15, "conduction_band_bottom_eV": 1.21}}, "host_static_permittivity_in_r²SCAN_principal_values": [16.9, 17.6, 22.3], "r²SCAN+rVV10": {"moments_and_shares": "within VASP's atomic spheres", "nearest_atoms_of_the_replaced_atom_Å": {"Se": [2.54, 2.55, 2.56]}, "by_charge": {"+1": {"nearest_atoms_Å": {"Se": [2.91, 2.93, 3.12, 3.14, 3.18, 3.35], "Ge": [3.09, 3.11]}, "guest_off_its_site_Å": 0.65, "largest_move_of_a_host_atom_Å": 0.24, "the_cell's_moment_μB": 0, "highest_filled_orbital": {"eV": -0.19, "percent_on_the_guest": 1}, "lowest_empty_orbital": {"eV": 1.38, "percent_on_the_guest": 4}}}}, "HSE06": {"moments_and_shares": "Hirshfeld's and Voronoi's, in our DFT code", "nearest_atoms_of_the_replaced_atom_Å": {"Se": [2.53, 2.55, 2.56]}, "by_charge": {"+1": {"nearest_atoms_Å": {"Se": [2.9, 2.92, 3.12, 3.15, 3.2, 3.4], "Ge": [3.13, 3.14]}, "guest_off_its_site_Å": 0.62, "largest_move_of_a_host_atom_Å": 0.22, "the_cell's_moment_μB": 0, "highest_filled_orbital": {"eV": -0.21, "percent_on_the_guest": 1}, "lowest_empty_orbital": {"eV": 1.75, "percent_on_the_guest": 2}}}}, "DD-RSH-CAM": {"moments_and_shares": "Hirshfeld's and Voronoi's, in our DFT code", "nearest_atoms_of_the_replaced_atom_Å": {"Se": [2.54, 2.56, 2.56]}, "by_charge": {"+1": {"nearest_atoms_Å": {"Se": [2.91, 2.93, 3.12, 3.15, 3.2, 3.4], "Ge": [3.14, 3.14]}, "guest_off_its_site_Å": 0.61, "largest_move_of_a_host_atom_Å": 0.23, "the_cell's_moment_μB": 0, "highest_filled_orbital": {"eV": -0.19, "percent_on_the_guest": 1}, "lowest_empty_orbital": {"eV": 1.69, "percent_on_the_guest": 2}}}}}, "structure": {"host": {"relaxed_in": "r²SCAN+rVV10", "relaxed_by": "our DFT code", "cell": {"a": 10.967, "b": 3.797, "c": 4.549}, "sites": [["Ge", "4c", 0.1245, 0.25, 0.1161], ["Se", "4c", 0.3517, 0.25, 0.9891]], "starting_structure": "a measured one from the Crystallography Open Database"}, "defect_in_r²SCAN+rVV10": {"supercell_vectors_Å": [[0.0, -3.797, -9.098], [0.0, -11.391, 0.0], [-10.967, 0.0, -4.549]], "the_16_nearest_atoms_from_the_guest_by_charge_Å": {"+1": [["Se", 0.74, 1.96, 2.0], ["Se", 2.9, 0.01, -0.16], ["Se", 0.68, -1.94, 2.08], ["Ge", -2.33, 1.95, -0.61], ["Ge", -2.29, -2.02, -0.61], ["Se", 0.86, -1.84, -2.37], ["Se", 0.79, 1.89, -2.38], ["Se", -2.36, -0.03, 2.13], ["Se", -2.47, -0.05, -2.26], ["Ge", 0.51, -3.85, 0.43], ["Ge", 0.55, 3.87, 0.38], ["Ge", 0.49, 0.01, -4.12], ["Ge", 3.32, 1.89, -1.81], ["Ge", 3.38, -1.85, -1.78], ["Ge", 3.17, -1.84, 2.7], ["Ge", 3.17, 1.93, 2.66]]}}}, "notes": {"on all the methods": ["Charges from +1 to −1 were calculated, in a supercell of 48 atoms whose images lie 9.9 Å apart. There, at one mean-value k-point, away from Γ, VASP relaxed 15 defect structures with PBEsol, and then, with r²SCAN+rVV10, the best at each charge that the defect held. A relaxation stops, often at its first step in the second functional, once it is predicted to gain under 4 meV more in the first or 8 meV in the second (16 after its first step), and that gain is counted. One that runs out of steps may have up to 50 meV left. The size correction (after Kumagai and Oba) uses a static permittivity of 17 to 22 by axis. Of the structures in PBEsol, 4 began from random distortions, at a charge of +1. Where PBEsol left other forms near the best there, the lowest few were relaxed in r²SCAN+rVV10 too. That stage found no clearly lower state that is counted.", "The 4f electrons of Gd are held in the core, so any band edge, level or trapping that they would bring is left out. At a charge of −1 the extra electrons spread widely from each of the search's usual starting structures that settled in PBEsol, whose conduction band lies too low. So four distorted starting structures were relaxed again at a k-point where that band lies 0.34 eV higher. None gave a settled structure with those electrons localised in the gap. A DX centre isn't ruled out.", "Only the nearest neighbours are listed, so longer bonds may be left out.", "Every value leaves out spin–orbit coupling, which in r²SCAN+rVV10 narrows the host's gap by 0.02 eV (2%).", "The host was relaxed with its symmetry kept. On a coarser k-mesh that both codes took, VASP's gap with the supercell's PAW files differs from our DFT code's in HSE06 by −0.004 eV (−0.3%), and in DD-RSH-CAM by +0.037 eV (+2.8%).", "DD-RSH-CAM's share of exact exchange comes from the electronic permittivity in r²SCAN, and wasn't made self-consistent. Fitted to the screening in the random-phase approximation on r²SCAN's bands, its inverse range is 1.23 Å⁻¹.", "The search can still miss a lower structure. In 91 settled defects of a random sample, twelve further random starting structures at each charge that they held lowered the least energy at some Fermi level by over 0.1 eV in 11, in r²SCAN's first supercell. The median of those falls was 0.4 eV (17% of the gap), and the largest 1.9 eV. Counting unstable charges too, 27 of 424 states fell by over 0.1 eV. This record's values include no such further random structures.", "To scale any error here, 0.1 eV is 7.4% of this crystal's gap in HSE06. The tests and other runs of ours that the methods' notes cite mostly used earlier builds of the programs."], "on r²SCAN+rVV10": ["Aligned by the mean electrostatic potential, HSE06's valence-band top lies 0.15 eV below r²SCAN+rVV10's, and its conduction-band bottom 0.19 eV above r²SCAN+rVV10's, whose gap is 1.02 eV with the supercell's settings. Unless it is said below, a deep level stays put while those edges move, so its depth changes by that edge's shift.", "With r²SCAN+rVV10, VASP also relaxed the states that are stable or nearly so in a larger supercell, of 96 atoms whose images lie 14.2 Å apart, and corrected them likewise. That changed their energies by +0.16 eV at +1. In that cell they and the perfect crystal were last relaxed with four k-points in place of one, which by itself changed their energies by up to 0.02 eV. The results include those changes, while the structures are the first cell's. Any other charge takes the change of the nearest one that was repeated. Counting from the valence-band top, the first cell alone gave (+1/0) shallow, about 0.01 eV from the conduction-band bottom by a hydrogen-like model. A still larger cell might move the formation energy by up to as much again, either way.", "The level (+1/0) is shallow: no deeper state of its electron was found by a search that began in PBEsol, and a hydrogen-like model with a calculated band mass of 0.26 free-electron masses binds it by roughly 0.01 eV.", "The supercell's shape and volume were held, and the strain around this Gd reaches its images, so the formation energies may be too high or too low.", "The formation energies count from the elements at 0 K, and not from a real growth, since a compound that limits that is held out so that predictions can be checked on it. So they don't tell how readily the defect forms, and may be below zero."], "on HSE06": ["Our DFT code then relaxed the perfect cell and two of the defect's structures in HSE06, on the same lattice but without dispersion forces. The perfect cell's atoms moved by up to 0.01 Å, which gained 0.01 eV, and the defect's structures were given the same moves beforehand. The valence-band top and the gap of 1.37 eV are HSE06's by our DFT code for the crystal's own cell, whose atoms were relaxed likewise, but on a k-mesh and with its symmetry kept. That widened the gap by 0.01 eV.", "At each structure's end our DFT code searched for a lower electronic state, with the net spin free. The atoms were held in that search, so it can miss a state that is lower only once they have moved. For the states that count it found none more than 0.03 eV lower.", "With r²SCAN+rVV10, VASP also relaxed the states that are stable or nearly so in a larger supercell, of 96 atoms whose images lie 14.2 Å apart, and corrected them likewise. That changed their energies by +0.16 eV at +1. In that cell they and the perfect crystal were last relaxed with four k-points in place of one, which by itself changed their energies by up to 0.02 eV. HSE06 wasn't run in that cell, and its energies at those charges are given the same changes. Any other charge takes the change of the nearest one that was repeated.", "As the Fermi level rises through the gap, the defect's charge goes from +1 to 0. (+1/0) is shallow: no deeper state of its electron was found, and a hydrogen-like model with a calculated band mass of 0.26 free-electron masses binds it by roughly 0.01 eV. No negative state was found to be stable in the gap.", "Counting from the valence-band top, the study from r²SCAN+rVV10's energies, in HSE06's gap of 1.36 eV on r²SCAN's structure, has (+1/0) shallow, about 0.01 eV from the conduction-band bottom by a hydrogen-like model.", "In HSE06 some of the charge is in a band at a charge of 0, so that state is left out.", "The defect's own relaxation in HSE06 gained 0.02 eV at +1.", "These further numbers aren't settled. A state at a charge of 0 isn't counted, since some of the charge is in a band. If it is counted, then by HSE06's own states, at +1 and 0, (+1/0) lies 0.14 eV inside the conduction band. The energy of so spread an electron depends on the cell. At its one k-point, the perfect crystal's lowest empty level lies 0.37 eV above the conduction-band bottom, and the electron gains up to 0.12 eV by exchange with itself.", "A shallow level's depth isn't the hybrid's own, since the model takes the mass and permittivity that the study in r²SCAN used."], "on DD-RSH-CAM": ["Our DFT code then relaxed the perfect cell and two of the defect's structures in DD-RSH-CAM, on the same lattice but without dispersion forces. The perfect cell's atoms moved by up to 0.01 Å, which gained 0.01 eV, and the defect's structures were given the same moves beforehand. The valence-band top and the gap of 1.31 eV are DD-RSH-CAM's by our DFT code for the crystal's own cell, whose atoms were relaxed likewise, but on a k-mesh and with its symmetry kept. That hardly changed the gap. DD-RSH-CAM's share of exact exchange falls from 100% at short range to 8% at long range, which is the inverse of the crystal's electronic permittivity, and is half way between at 0.4 Å.", "At each structure's end our DFT code searched for a lower electronic state, with the net spin free. The atoms were held in that search, so it can miss a state that is lower only once they have moved. For the states that count it found none more than 0.03 eV lower.", "With r²SCAN+rVV10, VASP also relaxed the states that are stable or nearly so in a larger supercell, of 96 atoms whose images lie 14.2 Å apart, and corrected them likewise. That changed their energies by +0.16 eV at +1. In that cell they and the perfect crystal were last relaxed with four k-points in place of one, which by itself changed their energies by up to 0.02 eV. DD-RSH-CAM wasn't run in that cell, and its energies at those charges are given the same changes. Any other charge takes the change of the nearest one that was repeated.", "As the Fermi level rises through the gap, the defect's charge goes from +1 to 0. (+1/0) is shallow: no deeper state of its electron was found, and a hydrogen-like model with a calculated band mass of 0.26 free-electron masses binds it by roughly 0.01 eV. No negative state was found to be stable in the gap.", "Counting from the valence-band top, the study from r²SCAN+rVV10's energies, in HSE06's gap of 1.4 eV, has (+1/0) shallow, about 0.01 eV from the conduction-band bottom by a hydrogen-like model.", "In DD-RSH-CAM some of the charge is in a band at a charge of 0, so that state is left out.", "The defect's own relaxation in DD-RSH-CAM gained 0.02 eV at +1.", "These further numbers aren't settled. A state at a charge of 0 isn't counted, since some of the charge is in a band. If it is counted, then by DD-RSH-CAM's own states, at +1 and 0, (+1/0) lies 0.11 eV inside the conduction band. The energy of so spread an electron depends on the cell. At its one k-point, the perfect crystal's lowest empty level lies 0.37 eV above the conduction-band bottom, and the electron gains up to 0.14 eV by exchange with itself.", "A shallow level's depth isn't the hybrid's own, since the model takes the mass and permittivity that the study in r²SCAN used."]}, "run_times": ["HSE06 single point, with a search for lower states, in our DFT code (48 atoms): 489 s on 8 vCPUs (Intel Xeon).", "HSE06 relaxation, with a search for lower states, in our DFT code, 3 runs (48 atoms): 189 to 822 s each on 8 vCPUs (AMD EPYC).", "HSE06 band edges of the host in our DFT code, 2 runs (8 atoms): 15 to 29 s each on 16 vCPUs (AMD EPYC, Intel Xeon).", "HSE06 relaxation of the host's own cell in our DFT code (8 atoms): 38 s on 8 vCPUs (Intel Xeon).", "DD-RSH-CAM single point, with a search for lower states, in our DFT code (48 atoms): 391 s on 8 vCPUs (AMD EPYC).", "DD-RSH-CAM relaxation, with a search for lower states, in our DFT code, 3 runs (48 atoms): 274 to 3,529 s each on 8 vCPUs (Intel Xeon).", "DD-RSH-CAM band edges of the host in our DFT code, 2 runs (8 atoms): 21 to 25 s each on 16 vCPUs (AMD EPYC).", "DD-RSH-CAM relaxation of the host's own cell in our DFT code (8 atoms): 96 s on 8 vCPUs (Intel Xeon).", "HSE06 single point of a reference in our DFT code, 2 runs (2 atoms): 19 to 37 s each on 8 vCPUs (AMD EPYC).", "r²SCAN+rVV10 single point, with a search for lower states, in our DFT code, 2 runs (48 atoms): 56 to 70 s each on 8 vCPUs (AMD EPYC, Intel Xeon).", "r²SCAN+rVV10 single point of a reference in our DFT code, 2 runs (2 atoms): 6 s each on 8 vCPUs (AMD EPYC, Intel Xeon)."]}